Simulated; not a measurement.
{"material": "amorphous La₀.₈Be₀.₂O₁.₀₂N₀.₂₅ on monolayer WS₂", "family": "amorphous insulators on monolayer channels", "design": {"channel": "WS2", "host": "La", "guest": "Be", "share": 0.2, "nitrogen": 0.2}, "what": "one periodic stack of amorphous La₀.₈Be₀.₂O₁.₀₂N₀.₂₅ and monolayer WS₂, with two interfaces", "formula": "Be10La39W12H8N13O53S24", "method": "A stack is periodic, with one perfect trigonal prismatic sheet of 12 formula units between the two faces of a film of the insulator. The film was melted and quenched alone by the learned potential PET-MAD, with every mass set to 25 u, and four hydrogens on each face, which extra anions balance (two H₂O in an oxide). Restraints kept it within 21 Å, the anions apart, and each hydrogen on an anion near its face. That potential, with D3's dispersion, laid the sheet on the film and set the stack's height. Then r²SCAN+rVV10 relaxed its atoms for up to about eight steps at Γ, and r²SCAN at one other k-point lined up the sheet and the film's middle by the potentials at their atoms. The insulator's edges are medians over 6 cells of the glass alone, which PET-MAD quenched and r²SCAN relaxed. They are from PBE0 with 1/ε∞ of exact exchange, in one snapshot of PET-MAD's zero-point and 300 K vibrations. The sheet is cut from the 2H crystal, as r²SCAN+rVV10 relaxes that. Its edges are the free sheet's in HSE06, each moved as spin–orbit coupling moves r²SCAN's. The code is our DFT code, but for the crystal, the spin–orbit shifts and the glass's ε∞, which are VASP's.", "check_against_measurements": {"summary": "This method failed its check, against 20 barriers for holes by photoemission on MoS₂ and WS₂ of one or more layers. A change of insulator was 1.31 eV off (root mean square), where 0.5 was allowed and predicting no change gives 1.28. The values were 1.0 eV off, and the worst, one each of TiO₂ and ZnO, 2.5 eV. Three changes of channel on silica were 0.95 eV off, against 0.57. Six conduction edges by internal photoemission were from 0.4 eV too low to 1.4 eV too high. These figures are from before hydrogen was tethered to the anions in the melt. The channel's gap, which the barrier for electrons subtracts, is unchecked, as are the density, the permittivity and the bonds.", "properties": {}}, "caveats": ["The barriers rest on the dipoles of the film's faces, which the potential and the assumed amount of hydrogen set, and the standard errors leave that out. The potential feels no long-range field, and nothing keeps a film unpolarised. So a stack's barriers are for the film's middle, between faces whose own can differ by 2 eV. An insulator that is grown on a sheet may meet it quite differently, and its screening of the sheet's gap isn't included.", "A stack has a gap if r²SCAN gives it over 0.3 eV at its one k-point. The others are averaged in, and the mean is unsound if they are the majority.", "By our own rule, a cell is partly crystallised if its cations' strongest Bragg peak is over half a perfect crystal's. Glassy ones have 0.15 to 0.4 of it, and some lie between.", "The hybrid's gaps of these glasses can miss those of real films by about 2 eV either way. Silica's is 9.9 eV against a measured 8.9 (Afanas'ev and Stesmans, 2000).", "The quick quench leaves defects in some films, such as molecules of water, or silicon with under four anions."], "this_stack": {"electron_barrier_ev": null, "hole_barrier_ev": null, "r2scan_gap_at_one_k_point_ev": 0.107}, "mean_of_all_stacks": {"electron_barrier_ev": null, "hole_barrier_ev": null, "percent_with_a_gap": 6.25}, "partly_crystallised": false, "strongest_bragg_peak_of_the_cations": 0.218, "closest_pair_across_without_hydrogen": {"atoms": "S–O", "angstrom": 2.83}, "hydrogens_on_no_anion": 0, "oxygens_with_two_or_more_hydrogens": 0, "quench_ps": 15.6, "structure_from_learned_potential": {"lattice_angstrom": [[10.97, 0.0, 0.0], [-5.485, 9.5, 0.0], [0.0, 0.0, 25.061]], "sites_fractional": [["W", 0.1262, 0.6562, 0.0584], ["S", 0.7952, 0.3243, 0.9939], ["S", 0.7928, 0.3219, 0.1194], ["W", 0.2946, 0.9881, 0.0584], ["S", 0.9593, 0.6587, 0.9971], ["S", 0.9585, 0.6546, 0.1214], ["W", 0.1265, 0.156, 0.0582], ["S", 0.7914, 0.8196, 0.9981], ["S", 0.7908, 0.8227, 0.121], ["W", 0.293, 0.4881, 0.0578], ["S", 0.9611, 0.1555, 0.9945], ["S", 0.9595, 0.1577, 0.1201], ["W", 0.4576, 0.8208, 0.0566], ["S", 0.1285, 0.4896, 0.9958], ["S", 0.1244, 0.4879, 0.1197], ["W", 0.4597, 0.3218, 0.0572], ["S", 0.1284, 0.9889, 0.9976], ["S", 0.1281, 0.9904, 0.1215], ["W", 0.6245, 0.6532, 0.0583], ["S", 0.292, 0.3211, 0.995], ["S", 0.2936, 0.322, 0.1203], ["W", 0.7945, 0.9904, 0.0573], ["S", 0.4596, 0.6542, 0.9952], ["S", 0.4594, 0.6569, 0.1194], ["W", 0.6272, 0.1576, 0.056], ["S", 0.2918, 0.8215, 0.9949], ["S", 0.294, 0.8212, 0.1208], ["W", 0.7927, 0.4891, 0.0578], ["S", 0.4585, 0.1548, 0.9941], ["S", 0.4619, 0.1565, 0.1196], ["W", 0.9602, 0.8225, 0.0597], ["S", 0.6264, 0.4888, 0.9948], ["S", 0.6252, 0.4876, 0.1203], ["W", 0.9596, 0.322, 0.057], ["S", 0.6273, 0.9886, 0.9942], ["S", 0.6241, 0.9889, 0.1166], ["O", 0.5204, 0.7558, 0.662], ["Be", 0.2223, 0.8472, 0.811], ["La", 0.1958, 0.3235, 0.75], ["La", 0.4672, 0.821, 0.4808], ["La", 0.2899, 0.7037, 0.2644], ["La", 0.149, 0.0581, 0.8472], ["O", 0.1929, 0.8166, 0.4946], ["La", 0.3754, 0.7921, 0.7216], ["O", 0.3956, 0.9471, 0.4221], ["O", 0.0171, 0.1983, 0.3408], ["La", 0.9667, 0.7863, 0.2838], ["N", 0.9266, 0.0008, 0.5646], ["O", 0.6192, 0.2789, 0.6698], ["O", 0.3342, 0.0036, 0.8078], ["O", 0.566, 0.7511, 0.2471], ["Be", 0.8916, 0.0476, 0.341], ["O", 0.4958, 0.9825, 0.2636], ["Be", 0.0703, 0.8464, 0.4909], ["O", 0.2363, 0.206, 0.6848], ["La", 0.4704, 0.4647, 0.2688], ["La", 0.4236, 0.58, 0.5921], ["O", 0.0394, 0.0445, 0.7727], ["La", 0.1699, 0.11, 0.3669], ["La", 0.7406, 0.2339, 0.4934], ["O", 0.9432, 0.9996, 0.2372], ["Be", 0.1063, 0.6031, 0.7582], ["N", 0.2771, 0.0858, 0.5701], ["N", 0.8604, 0.2605, 0.2486], ["O", 0.6918, 0.9978, 0.4442], ["O", 0.3301, 0.2569, 0.8044], ["La", 0.57, 0.0312, 0.3594], ["O", 0.4972, 0.8111, 0.8848], ["O", 0.9197, 0.9303, 0.3602], ["O", 0.1709, 0.8708, 0.6995], ["O", 0.4667, 0.0107, 0.6691], ["O", 0.4362, 0.536, 0.3507], ["La", 0.723, 0.9427, 0.6114], ["O", 0.7573, 0.1362, 0.6702], ["Be", 0.056, 0.6507, 0.8328], ["N", 0.0578, 0.7408, 0.6072], ["La", 0.336, 0.5964, 0.8558], ["N", 0.1214, 0.5941, 0.6941], ["O", 0.1912, 0.5592, 0.3406], ["O", 0.0415, 0.6374, 0.2554], ["O", 0.9462, 0.662, 0.3615], ["La", 0.8104, 0.026, 0.7524], ["O", 0.9155, 0.7322, 0.5006], ["O", 0.8055, 0.5642, 0.6917], ["O", 0.6708, 0.2715, 0.8493], ["O", 0.4706, 0.1931, 0.347], ["N", 0.0254, 0.5647, 0.8897], ["La", 0.9412, 0.7707, 0.7474], ["O", 0.1374, 0.3292, 0.8604], ["Be", 0.6172, 0.1361, 0.668], ["La", 0.7155, 0.0299, 0.2312], ["La", 0.8853, 0.4005, 0.6952], ["O", 0.6787, 0.6794, 0.4294], ["O", 0.7193, 0.6093, 0.291], ["La", 0.4432, 0.465, 0.4459], ["La", 0.0794, 0.2769, 0.2502], ["La", 0.0625, 0.5733, 0.5342], ["La", 0.8155, 0.6445, 0.5913], ["O", 0.7435, 0.9966, 0.3207], ["O", 0.441, 0.7791, 0.3487], ["La", 0.0779, 0.3787, 0.4089], ["O", 0.5637, 0.4095, 0.7428], ["La", 0.1756, 0.7431, 0.3927], ["La", 0.834, 0.8954, 0.4744], ["La", 0.5944, 0.6394, 0.7188], ["La", 0.6605, 0.7544, 0.3428], ["O", 0.269, 0.2328, 0.2799], ["La", 0.5424, 0.0204, 0.8509], ["La", 0.3204, 0.9038, 0.5911], ["O", 0.6169, 0.771, 0.5413], ["O", 0.526, 0.0487, 0.5326], ["La", 0.0801, 0.9945, 0.6319], ["La", 0.559, 0.4018, 0.8326], ["O", 0.955, 0.5413, 0.7854], ["Be", 0.1055, 0.7209, 0.6655], ["O", 0.9509, 0.9336, 0.9024], ["La", 0.5151, 0.3096, 0.5769], ["O", 0.5892, 0.3245, 0.2389], ["La", 0.7099, 0.8164, 0.8764], ["N", 0.2839, 0.4996, 0.2319], ["O", 0.0974, 0.9828, 0.461], ["O", 0.3182, 0.6051, 0.4331], ["La", 0.3524, 0.0892, 0.4759], ["Be", 0.3503, 0.6169, 0.3683], ["O", 0.9918, 0.3146, 0.5007], ["N", 0.2134, 0.2729, 0.4327], ["Be", 0.5834, 0.2811, 0.3906], ["La", 0.1356, 0.2087, 0.5219], ["La", 0.3739, 0.0979, 0.2608], ["La", 0.3844, 0.1459, 0.7245], ["O", 0.9574, 0.2817, 0.7598], ["N", 0.2235, 0.7028, 0.8032], ["O", 0.5724, 0.9421, 0.7704], ["O", 0.5392, 0.5778, 0.8685], ["O", 0.0163, 0.5469, 0.4445], ["O", 0.3757, 0.5612, 0.7633], ["N", 0.5623, 0.3135, 0.4522], ["La", 0.8315, 0.4304, 0.2886], ["La", 0.9002, 0.3183, 0.8469], ["O", 0.7413, 0.317, 0.3784], ["La", 0.805, 0.55, 0.4345], ["N", 0.5723, 0.5, 0.6369], ["N", 0.3743, 0.3929, 0.5363], ["O", 0.7828, 0.0656, 0.8469], ["O", 0.3124, 0.6955, 0.5563], ["O", 0.8345, 0.8691, 0.6781], ["O", 0.2023, 0.9202, 0.3167], ["N", 0.7886, 0.4331, 0.5492], ["O", 0.0709, 0.8098, 0.8291], ["Be", 0.6384, 0.4332, 0.6837], ["O", 0.7566, 0.781, 0.7889], ["H", 0.3023, 0.5148, 0.1919], ["H", 0.9631, 0.9857, 0.2009], ["H", 0.6166, 0.3329, 0.2019], ["H", 0.5787, 0.7234, 0.212], ["H", 0.0995, 0.6196, 0.9177], ["H", 0.9363, 0.549, 0.9085], ["H", 0.1453, 0.313, 0.8979], ["H", 0.973, 0.8727, 0.9229]]}, "structure_after_r2scan": {"lattice_angstrom": [[10.97, 0.0, 0.0], [-5.485, 9.5, 0.0], [0.0, 0.0, 25.061]], "sites_fractional": [["W", 0.0872, 0.6454, 0.0601], ["S", 0.7562, 0.3156, 0.9958], ["S", 0.7563, 0.3133, 0.1228], ["W", 0.2561, 0.9798, 0.0598], ["S", 0.92, 0.6472, 0.9983], ["S", 0.9207, 0.6473, 0.1227], ["W", 0.0877, 0.1456, 0.0587], ["S", 0.753, 0.8118, 0.9965], ["S", 0.7534, 0.8142, 0.1213], ["W", 0.2548, 0.4799, 0.0599], ["S", 0.922, 0.1476, 0.9956], ["S", 0.9211, 0.147, 0.121], ["W", 0.4204, 0.812, 0.0576], ["S", 0.0888, 0.479, 0.9978], ["S", 0.0855, 0.4782, 0.1226], ["W", 0.4204, 0.3125, 0.0592], ["S", 0.0911, 0.9801, 0.9973], ["S", 0.0892, 0.9799, 0.122], ["W", 0.5857, 0.6469, 0.0586], ["S", 0.2544, 0.3131, 0.9963], ["S", 0.2534, 0.3111, 0.1218], ["W", 0.7544, 0.9803, 0.0578], ["S", 0.4187, 0.6445, 0.9955], ["S", 0.422, 0.6492, 0.1211], ["W", 0.5898, 0.1512, 0.0588], ["S", 0.2527, 0.8121, 0.9963], ["S", 0.2559, 0.812, 0.1221], ["W", 0.7539, 0.4785, 0.0599], ["S", 0.4206, 0.1467, 0.9962], ["S", 0.422, 0.1472, 0.1223], ["W", 0.9214, 0.8149, 0.0595], ["S", 0.5879, 0.4794, 0.9969], ["S", 0.5863, 0.4811, 0.122], ["W", 0.92, 0.3131, 0.0592], ["S", 0.5877, 0.9831, 0.9959], ["S", 0.5859, 0.9803, 0.1195], ["O", 0.5171, 0.7578, 0.6577], ["Be", 0.2373, 0.8565, 0.8108], ["La", 0.2083, 0.3427, 0.7523], ["La", 0.4756, 0.81, 0.4811], ["La", 0.3135, 0.7171, 0.2592], ["La", 0.1507, 0.0646, 0.8483], ["O", 0.2151, 0.8225, 0.4946], ["La", 0.3859, 0.7965, 0.7265], ["O", 0.4153, 0.9413, 0.4227], ["O", 0.0233, 0.1958, 0.3483], ["La", 0.9878, 0.801, 0.2812], ["N", 0.9291, 0.9918, 0.5644], ["O", 0.6287, 0.2831, 0.6724], ["O", 0.3582, 0.0051, 0.8012], ["O", 0.5823, 0.7595, 0.2448], ["Be", 0.9041, 0.0436, 0.3411], ["O", 0.5169, 0.9936, 0.2622], ["Be", 0.0867, 0.8439, 0.4907], ["O", 0.2268, 0.2074, 0.6868], ["La", 0.4908, 0.4773, 0.2604], ["La", 0.4295, 0.5723, 0.5907], ["O", 0.0224, 0.0286, 0.7779], ["La", 0.18, 0.107, 0.3713], ["La", 0.7683, 0.2449, 0.5121], ["O", 0.9696, 0.0243, 0.2386], ["Be", 0.1081, 0.608, 0.7586], ["N", 0.2964, 0.0845, 0.5737], ["N", 0.8819, 0.2747, 0.2398], ["O", 0.6901, 0.9506, 0.4315], ["O", 0.332, 0.2579, 0.8065], ["La", 0.5929, 0.0332, 0.362], ["O", 0.5053, 0.834, 0.8919], ["O", 0.9307, 0.9228, 0.3573], ["O", 0.1862, 0.8843, 0.698], ["O", 0.4824, 0.0154, 0.6764], ["O", 0.4516, 0.5357, 0.3441], ["La", 0.7217, 0.9383, 0.608], ["O", 0.7679, 0.1402, 0.6653], ["Be", 0.0676, 0.6664, 0.8351], ["N", 0.0671, 0.7453, 0.6082], ["La", 0.3428, 0.6123, 0.8604], ["N", 0.1345, 0.6081, 0.6957], ["O", 0.1957, 0.5358, 0.3317], ["O", 0.0733, 0.6628, 0.2452], ["O", 0.9679, 0.6493, 0.3516], ["La", 0.8292, 0.0493, 0.7464], ["O", 0.933, 0.7193, 0.4991], ["O", 0.8106, 0.5652, 0.69], ["O", 0.6688, 0.2878, 0.8483], ["O", 0.4548, 0.1834, 0.3643], ["N", 0.0247, 0.5787, 0.8925], ["La", 0.9491, 0.7684, 0.7489], ["O", 0.139, 0.3493, 0.8568], ["Be", 0.6287, 0.1423, 0.6694], ["La", 0.7379, 0.0362, 0.2286], ["La", 0.8993, 0.4128, 0.6717], ["O", 0.6941, 0.6661, 0.4255], ["O", 0.7403, 0.6251, 0.286], ["La", 0.4594, 0.459, 0.4445], ["La", 0.1051, 0.3083, 0.2643], ["La", 0.0795, 0.5864, 0.5351], ["La", 0.8245, 0.6488, 0.5922], ["O", 0.7615, 0.0019, 0.3168], ["O", 0.4345, 0.772, 0.3431], ["La", 0.0958, 0.3809, 0.4132], ["O", 0.5537, 0.4125, 0.738], ["La", 0.1978, 0.7414, 0.3883], ["La", 0.8412, 0.8788, 0.4747], ["La", 0.6034, 0.6509, 0.7161], ["La", 0.6691, 0.7574, 0.3436], ["O", 0.288, 0.244, 0.28], ["La", 0.5591, 0.0379, 0.8493], ["La", 0.3399, 0.9029, 0.5964], ["O", 0.6258, 0.7555, 0.5383], ["O", 0.5541, 0.0313, 0.539], ["La", 0.0878, 0.9967, 0.6328], ["La", 0.5747, 0.4364, 0.8279], ["O", 0.9633, 0.5637, 0.7879], ["Be", 0.1199, 0.7339, 0.6671], ["O", 0.9371, 0.9149, 0.9009], ["La", 0.5233, 0.3069, 0.5798], ["O", 0.6049, 0.3329, 0.2381], ["La", 0.7079, 0.8261, 0.8625], ["N", 0.3064, 0.508, 0.2223], ["O", 0.1116, 0.9798, 0.4612], ["O", 0.3306, 0.5971, 0.4265], ["La", 0.3742, 0.0845, 0.4762], ["Be", 0.3566, 0.6046, 0.361], ["O", 0.011, 0.3155, 0.5043], ["N", 0.2304, 0.2732, 0.435], ["Be", 0.5949, 0.2783, 0.3949], ["La", 0.1506, 0.2022, 0.5222], ["La", 0.3958, 0.1103, 0.2718], ["La", 0.3901, 0.1556, 0.7237], ["O", 0.9693, 0.2991, 0.7528], ["N", 0.2275, 0.706, 0.8049], ["O", 0.5994, 0.891, 0.7785], ["O", 0.5376, 0.589, 0.8795], ["O", 0.0305, 0.5472, 0.4436], ["O", 0.3904, 0.57, 0.7696], ["N", 0.6065, 0.3093, 0.4595], ["La", 0.851, 0.4488, 0.2831], ["La", 0.9048, 0.3449, 0.8375], ["O", 0.7359, 0.3243, 0.3636], ["La", 0.8245, 0.5464, 0.4249], ["N", 0.5796, 0.5019, 0.6347], ["N", 0.3914, 0.3877, 0.5338], ["O", 0.7935, 0.0974, 0.842], ["O", 0.3204, 0.6919, 0.5567], ["O", 0.8343, 0.869, 0.6812], ["O", 0.2174, 0.9189, 0.3194], ["N", 0.8271, 0.4257, 0.5732], ["O", 0.092, 0.8285, 0.8318], ["Be", 0.6452, 0.4375, 0.6841], ["O", 0.7441, 0.7038, 0.7952], ["H", 0.2492, 0.4879, 0.1881], ["H", 0.0168, 0.0329, 0.2051], ["H", 0.6359, 0.3021, 0.2075], ["H", 0.6149, 0.7372, 0.2125], ["H", 0.0943, 0.6357, 0.9217], ["H", 0.9323, 0.5663, 0.9071], ["H", 0.1371, 0.3219, 0.8935], ["H", 0.9537, 0.8365, 0.9048]]}, "definitions": "The barrier for holes is the channel's valence edge less the insulator's, and that for electrons is the insulator's conduction edge less the channel's. By our own rule, the glass's valence edge passes over one filled level for every 20 anions, which in oxides usually puts it 0.2 to 0.7 eV under the highest, and with nitrogen can put it further. Its conduction edge passes over up to as many empty levels that are spread over fewer than ten atoms.", "notes_on_the_results": {"why_null": "Most of this design's stacks have no gap, so charge can cross their interfaces and pin the line-up. The mean barriers are left null, as are those of each stack with no gap."}, "run_times": ["r²SCAN and HSE06 on the channel in our DFT code, 2 runs (3 to 12 atoms): 22 to 28 s each on 16 vCPUs (AMD EPYC, Intel Xeon).", "melt, quench and vibrations of the glass with PET-MAD, 6 runs (100 atoms): 1,671 to 2,107 s each on 4 vCPUs (AMD EPYC).", "r²SCAN relaxation of the glass in our DFT code, 6 runs (100 atoms): 109 to 633 s each on 16 vCPUs (AMD EPYC).", "levels of the glass in our DFT code, once with HSE06 and twice with dielectric-dependent PBE0, 6 runs (100 atoms): 277 to 577 s each on 16 vCPUs (AMD EPYC).", "melt and quench of the film with PET-MAD, 16 runs (123 atoms): 926 to 7,064 s each on 4 vCPUs (AMD EPYC, Intel Xeon).", "relaxation of the sheet on the film with PET-MAD and D3, 16 runs (159 atoms): 321 to 2,666 s each on 4 vCPUs (AMD EPYC, Intel Xeon).", "r²SCAN+rVV10 relaxation of the stack in our DFT code, 16 runs (159 atoms): 98 to 328 s each on 16 vCPUs (AMD EPYC, Intel Xeon)."]}